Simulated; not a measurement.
{"formula": "CdS", "space_group": "Fm-3m", "property": "point defect", "of": {"defect": "Ni on Cd's site"}, "method": {"name": "r²SCAN supercell at one k-point, searched from several starting structures in PBEsol, corrected for its size, and set against HSE06's band edges", "program": "VASP 6.6.1, with our DFT code for the band edges and the permittivity, and pydefect 0.10.1 for the correction", "known_error": "Twenty-nine levels of Ti to Cu, nearly all in tetrahedral semiconductors, were 0.2 eV from measured ones on average, but both in gaps of over 3.5 eV were 0.8 too high; formation energies were 0.5 eV off for Schottky and Frenkel pairs, nearly all in halides, and a like calculation of neutral oxygen vacancies was 0.8 eV off."}, "notes": ["The remaining notes are on the crystal's structure and ground state.", "A real form can lie above another if it is made at high pressure or temperature. DFT can also misrank two forms, as r²SCAN puts rutile above anatase, and hcp Co above bcc."], "caution": "Some of these results are doubtful; see the notes after them.", "values": {"host_band_gap_eV": 1.24, "stable_charges": [2, 1, 0], "transition_levels": [{"charges": "+2/+1", "above_valence_band_eV": 0.26, "below_conduction_band_eV": 0.98}, {"charges": "+1/0", "above_valence_band_eV": 0.65, "below_conduction_band_eV": 0.59}], "formation_energy_with_fermi_level_at_valence_band_top_eV": {"+2": -0.26, "+1": 0.0, "0": 0.65, "-1": 2.58}, "formation_energy_with_fermi_level_in_mid_gap_eV": 0.62, "growth_for_these_energies": {"favours_the_defect": "most", "chemical_potentials_from_elements_at_0_K_eV": {"Ni": -0.21, "Cd": -0.7}, "in_equilibrium_with": ["solid NiS"]}, "unpaired_electrons": {"+2": 0, "+1": 1, "0": 2}, "capture_of_a_carrier": {"charge_before": 0, "captures": "hole", "zero_phonon_line_eV": 0.65, "relaxation_energy_eV": 0.39, "mean_phonon_energy_meV": 9, "huang_rhys_factor": 44.8, "classical_barrier_to_nonradiative_capture_eV": 0.04, "emission_peak_if_radiative_eV": null, "emission_width_at_300_K_eV": null}}, "structure": {"cell": {"a": 5.453}, "sites": [["Cd", "4a", 0, 0, 0], ["S", "4b", 0.5, 0.5, 0.5]], "relaxed_in": "r²SCAN", "starting_structure": "a calculated one from the Materials Project"}, "ground_state": {"method": "r²SCAN", "program": "our DFT code", "energy_above_hull_meV_per_atom": 80, "magnetic_order": "none"}, "notes_on_the_results": {"notes": ["Charges from +2 to −2 were calculated, in a supercell of 54 atoms whose images lie 11.6 Å apart. There, at one mean-value k-point, away from Γ, VASP relaxed 28 defect structures with PBEsol, and then, with r²SCAN, the best at each charge that the defect held. A relaxation stops, often at its first step in the second functional, once it is predicted to gain under 4 meV more in the first or 8 meV in the second, and that gain is counted. One that runs out of steps may have up to 50 meV left. The size correction (after Kumagai and Oba) uses a static permittivity of 29.", "Aligned by the mean electrostatic potential, HSE06's valence-band top lies 0.37 eV below r²SCAN's, and its conduction-band bottom 0.14 eV above r²SCAN's, whose gap is 0.72 eV with the supercell's settings. Unless it is said below, a deep level stays put while those edges move, so its depth changes by that edge's shift.", "At a charge of 0, with two unpaired electrons and 80% of the atoms' spin on one Ni, it has 6 S at 2.45 to 2.78 Å, where Cd had 6 S at 2.73 Å. At a charge of +1, with one unpaired electron and 77% of the atoms' spin on one Ni, it has 5 S at 2.32 to 2.70 Å, where Cd had 6 S at 2.73 Å (of which 1 S is now 2.96 Å away). At a charge of +2, it has 6 S at 2.35 to 2.39 Å, where Cd had 6 S at 2.73 Å.", "At a charge of 0 the defect can capture a hole from the valence-band top, which frees 0.65 eV. The atoms then move, by 3.9 amu^½ Å in mass-weighted distance, and give 0.39 eV to phonons, so the emission peaks at 0.26 eV. Of that relaxation, 0.12 eV is the correction for the cell's size, mostly for the ions' polarisation beyond it. The motion and its forces are only those within the cell. By the forces that set off that motion, the phonons' mean energy is 9 meV, and so the Huang–Rhys factor is 45. That makes the band 0.14 eV wide at half its height in the cold, and 0.34 eV at 300 K. The two states' parabolas cross 0.04 eV up, which is the classical barrier to capture without light. Any error in HSE06's gap passes into these energies. Stiff modes rule the phonons' mean energy, so the Huang–Rhys factor is a lower bound. This isn't the light of a transition within Ni's own d or f shells, which wasn't calculated. By these energies so much of what the capture frees goes to phonons that it would hardly give light, so its peak and width are only for information. In our tests in GaN, this method's emission peaks were 0.15 to 0.9 eV too low.", "Where Ni has a partly filled d or f shell, its levels are less sure, since r²SCAN misplaces such a shell. That near the valence-band top, and at so high a charge, (+2/+1) may not lie in the gap at all, given the error of the correction for the cell's size.", "With the Fermi level at the valence-band top, the formation energy is 4.29 eV at a charge of −2. By these runs that charge is never stable, and in a larger cell the defect may not keep it.", "With the Fermi level less than 0.13 eV above the valence-band top its energy is below zero, so it would form until it had pushed the Fermi level back.", "The level (+2/+1) lies inside r²SCAN's own valence band, and would leave the gap if it moved with that edge to HSE06's. An electron that might trap itself beside it wasn't sought. Only the nearest neighbours are listed, so longer bonds may be left out.", "The remaining notes are on the crystal's structure and ground state.", "The crystal lies 80 meV per atom above another structure of this formula, a measured one (COD 1011054) in space group P6_3mc.", "At its size, the gap in r²SCAN is typically 20 to 40% too narrow, by our tests, and can be under half the real one."]}, "run_times": {"this_property": ["Our DFT code, r²SCAN single point (2 atoms, 6×6×6 k-mesh): 4 s on 4 vCPUs (Intel Xeon Platinum 8259CL).", "Our DFT code, HSE06 single point with band energies (2 atoms, 7×7×7 k-mesh, bands at 3 k-points): 32 s on 16 vCPUs (AMD EPYC).", "Our DFT code, r²SCAN single point with band energies (2 atoms, 432 k-points, bands at 4 k-points): 4 s on 4 vCPUs (AMD EPYC).", "Our DFT code, r²SCAN DFPT Γ-point phonons, permittivity and Born charges with their ground state (2 atoms, 7×7×7 k-mesh, further k-points of its own for the field's response): 11 s on 4 vCPUs (AMD EPYC).", "pydefect, finite-size charge corrections, 29 runs: 2 to 3 s each on 4 vCPUs (AMD EPYC), summing to 59 s.", "Its runs, timed or not, include those on the perfect crystal, and any on an element, but not those behind its hull of competing phases."]}}